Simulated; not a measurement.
{"formula": "C12H13CdCl2N5", "space_group": "P-1", "property": "orbital make-up of the electronic states", "method": {"name": "r²SCAN+rVV10, with Löwdin's projections of the states", "program": "our DFT code", "known_error": "In our tests on 61 crystals, our DFT code and VASP agreed within 0.05 eV on a centre and 1 point on a share nine times in ten, but another choice of orbitals often changes a share by 10 to 60% of itself, and typically moves a centre by 0.1 eV, or by 0.3 for an early metal's d and 0.7 for a metal's p."}, "notes": ["Our DFT code projects the states on free atoms' orbitals, made orthogonal by Löwdin's method, and our own script averages over energy, so counts and shares are approximate.", "A shell's centre is the mean energy of the middle 80% of its filled states, over all its element's atoms, and its marks are the means around their 10% and 90% points. Its count includes its share of the bonds, so a formally empty shell has one too.", "In our tests against measurement (in arXiv:1505.05245 and arXiv:2007.11150), r²SCAN put the d states of Zn and Cd 1.6 to 3.2 eV too high.", "Energies are from the valence-band top, and states are counted down to −12 eV, or −17 for Cd 4d. A shell may have gaps between its marks, so its centre is a mean and needn't be a level. Weight in a distant band can pull a mark far out, and the centre too.", "The shares of the highest filled and the lowest empty state are means over any states that are degenerate with them. Those within 0.3 eV can differ, since a flatter band nearby can outweigh that state.", "The rest of the states lies in shells that aren't named, such as most elements' outer s, or in no orbital, as between the atoms. Most metals' empty p shells aren't projected on, so their neighbours' counts and shares take in part of that weight.", "The remaining notes are on the crystal's structure and ground state.", "The gap in r²SCAN+rVV10 is typically 20 to 30% too narrow, by our tests."], "caution": "Some of these results are doubtful; see the notes after them.", "values": {"filled_shells": {"Cd 4d": {"electrons_per_atom": 10.0, "centre_eV": -6.72, "lower_mark_eV": -7.0, "upper_mark_eV": -5.6}, "C 2p": {"electrons_per_atom": 2.8, "centre_eV": -4.86, "lower_mark_eV": -9.5, "upper_mark_eV": -0.8}, "N 2p": {"electrons_per_atom": 3.2, "centre_eV": -4.89, "lower_mark_eV": -10.2, "upper_mark_eV": -1.3}, "H 1s": {"electrons_per_atom": 0.7, "centre_eV": -5.45, "lower_mark_eV": -9.9, "upper_mark_eV": -2.9}, "Cl 3p": {"electrons_per_atom": 5.7, "centre_eV": -1.3, "lower_mark_eV": -3.1, "upper_mark_eV": -0.6}}, "shares_within_0.3_eV_of_the_valence_band_top_percent": {"C 2p": 85, "N 2p": 8, "Cl 3p": 5, "H 1s": 2, "the rest": 1}, "shares_within_0.3_eV_of_the_conduction_band_bottom_percent": {"N 2p": 56, "C 2p": 40, "H 1s": 1, "the rest": 3}, "shares_of_the_highest_filled_state_percent": {"C 2p": 85, "N 2p": 8, "Cl 3p": 4, "H 1s": 2, "the rest": 1}, "shares_of_the_lowest_empty_state_percent": {"N 2p": 56, "C 2p": 39, "H 1s": 1, "the rest": 4}}, "structure": {"cell": {"a": 7.454, "b": 9.585, "c": 10.071, "alpha": 76.3, "beta": 81.38, "gamma": 88.88}, "sites": [["Cd", "2i", 0.1302, 0.3998, 0.1512], ["C", "2i", 0.0004, 0.7291, 0.5179], ["C", "2i", 0.1576, 0.7978, 0.2717], ["C", "2i", 0.1879, 0.2364, 0.5105], ["C", "2i", 0.2347, 0.6555, 0.621], ["C", "2i", 0.2315, 0.076, 0.539], ["C", "2i", 0.2496, 0.8835, 0.9088], ["C", "2i", 0.2589, 0.0345, 0.884], ["C", "2i", 0.2987, 0.6969, 0.4838], ["C", "2i", 0.4022, 0.8026, 0.8897], ["C", "2i", 0.4266, 0.9705, 0.1848], ["C", "2i", 0.4335, 0.1212, 0.1574], ["C", "2i", 0.4197, 0.1116, 0.8366], ["N", "2i", 0.0497, 0.6755, 0.6411], ["N", "2i", 0.1483, 0.0573, 0.2183], ["N", "2i", 0.1501, 0.7437, 0.4193], ["N", "2i", 0.246, 0.9375, 0.2231], ["N", "2i", 0.2586, 0.1672, 0.1792], ["H", "2i", 0.0206, 0.8071, 0.2466], ["H", "2i", 0.1192, 0.8294, 0.9461], ["H", "2i", 0.1464, 0.0139, 0.6306], ["H", "2i", 0.1362, 0.0926, 0.9063], ["H", "2i", 0.2116, 0.2796, 0.5981], ["H", "2i", 0.2111, 0.0322, 0.4519], ["H", "2i", 0.2338, 0.7233, 0.2186], ["H", "2i", 0.2796, 0.2963, 0.421], ["H", "2i", 0.3078, 0.6097, 0.7052], ["H", "2i", 0.3729, 0.0607, 0.5551], ["H", "2i", 0.4319, 0.6939, 0.4259], ["H", "2i", 0.3978, 0.6864, 0.9127], ["H", "2i", 0.4257, 0.2273, 0.8223], ["Cl", "2i", 0.0971, 0.384, 0.905], ["Cl", "2i", 0.4025, 0.5146, 0.1933]], "relaxed_in": "r²SCAN+rVV10", "starting_structure": "a measured one from the Crystallography Open Database"}, "ground_state": {"method": "r²SCAN+rVV10", "program": "our DFT code", "energy_above_hull_meV_per_atom": 217, "magnetic_order": "none"}, "notes_on_the_results": {"notes": ["What a shell has below the lowest energy that is counted, as in the 2s bands of N, O and F, is left out, so its count can be short. That limit may run through a band here, so the marks and centres of N 2p may depend on it."]}, "run_times": {"this_property": ["Our DFT code, r²SCAN+rVV10 single point with density of states (66 atoms, 36 k-points, 288-point k-mesh for the density of states): 2.7 min on 16 vCPUs (AMD EPYC)."]}}